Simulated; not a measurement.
{"material": "amorphous Ta₀.₆Zr₀.₄O₂.₃ on GaN", "family": "amorphous insulators on GaN and silicon carbide", "design": {"channel": "GaN", "host": "Ta", "guest": "Zr", "share": 0.4, "nitrogen": 0}, "what": "one cell of amorphous Ta₀.₆Zr₀.₄O₂.₃", "formula": "Ta18Zr12O69", "method": "Quenched from the melt with the learned potential PET-MAD, which also gave the vibrations, and relaxed with its cell in r²SCAN (our DFT code). The gap with vibrations is from one snapshot, so its difference from the gap at rest is noisy. A gap is at Γ. It passes over one filled level for every 20 anions, and up to as many empty ones that are spread over fewer than ten atoms. The optical permittivity is from r²SCAN in VASP.", "check_against_measurements": {"summary": "Barriers for holes were compared with 18 photoemission values from three groups, mostly of simple oxides on GaN. A change of insulator within one group's values was 0.63 eV off, against 1.03 eV for predicting no change, but among the metal oxides alone it was hardly better than predicting no change. Barriers for electrons failed the same check (1.6 eV off, no better than no change), and oxynitrides, the interface's own dipole and the other properties are unchecked.", "properties": {"barrier for holes": {"bar": "missed, with an error in a change of 0.63 eV, where 0.5 was allowed and predicting no change gives 1.03", "least_change_taken_as_resolved": "0.65 eV"}}, "failed": {"barrier for electrons": "an error in a change of 1.63 eV, against a bar of 0.50 and 1.60 for predicting no change"}}, "known_limit": "Against 12 measured cases on GaN and SiC, ten of this method's conduction edges were within about 0.8 eV, as often high as low. MgO's was about 3 eV too low, and that of an oxide of Al and Ti 1.5 eV too high. So a change in the barrier for electrons between insulators was no better than predicting none.", "caveats": ["By our own rule, a cell is partly crystallised if its cations' strongest Bragg peak is over half a perfect crystal's. Glassy ones have 0.15 to 0.4 of it, and some lie between.", "The hybrid's gaps of these glasses can miss those of real films by about 2 eV either way. Silica's is 9.9 eV against a measured 8.9 (Afanas'ev and Stesmans, 2000), and MgO's barriers on GaN are 2.3 eV for holes and 0.1 for electrons, against a measured 1.2 and 2.8 (Supardan and colleagues, 2019)."], "quench_ps": 13.8, "partly_crystallised": false, "density_g_cm3": 6.243, "optical_permittivity_zz": 3.972, "gap_ev": {"r2scan": 3.947, "hse06": 5.013, "dielectric_dependent_pbe0": 5.797, "dielectric_dependent_pbe0_with_vibrations": 5.66}, "cations": {"Ta": {"anions_around": 5.778, "median_bond_angstrom": 1.987}, "Zr": {"anions_around": 6.083, "median_bond_angstrom": 2.094}}, "largest_force_left_ev_angstrom": 0.059, "structure_from_learned_potential": {"lattice_angstrom": [[11.328, 0.0, 0.0], [0.0, 11.328, 0.0], [0.0, 0.0, 11.328]], "sites_fractional": [["O", 0.5197, 0.0568, 0.9145], ["O", 0.2887, 0.3057, 0.7518], ["O", 0.9396, 0.7751, 0.3254], ["Ta", 0.5821, 0.1586, 0.5788], ["Ta", 0.8835, 0.6269, 0.3092], ["O", 0.4332, 0.5003, 0.6422], ["Zr", 0.9865, 0.1516, 0.558], ["Ta", 0.8921, 0.6358, 0.9585], ["O", 0.5226, 0.4699, 0.3782], ["O", 0.6032, 0.2098, 0.3964], ["Zr", 0.0295, 0.9625, 0.3481], ["O", 0.738, 0.0937, 0.6134], ["O", 0.9588, 0.7717, 0.8931], ["Ta", 0.7587, 0.3137, 0.0072], ["O", 0.4971, 0.7923, 0.44], ["O", 0.8616, 0.2362, 0.4394], ["O", 0.9973, 0.4961, 0.2757], ["O", 0.3025, 0.3725, 0.4131], ["O", 0.7314, 0.8853, 0.3758], ["O", 0.9227, 0.63, 0.1278], ["Ta", 0.3148, 0.6198, 0.6444], ["Zr", 0.9697, 0.0556, 0.0585], ["O", 0.7592, 0.4857, 0.6556], ["O", 0.286, 0.6779, 0.4922], ["O", 0.8081, 0.3067, 0.1687], ["O", 0.3493, 0.2592, 0.9597], ["O", 0.1915, 0.6176, 0.1848], ["O", 0.0985, 0.0865, 0.4363], ["Ta", 0.7578, 0.2221, 0.302], ["O", 0.3213, 0.85, 0.2074], ["Zr", 0.4625, 0.3612, 0.0493], ["O", 0.6565, 0.3242, 0.573], ["Ta", 0.7532, 0.934, 0.5339], ["O", 0.8746, 0.4521, 0.965], ["Ta", 0.8854, 0.4213, 0.7772], ["Zr", 0.748, 0.9425, 0.2098], ["Zr", 0.2457, 0.9605, 0.0799], ["O", 0.0426, 0.3855, 0.8124], ["O", 0.4076, 0.7643, 0.6755], ["Ta", 0.4562, 0.3241, 0.3739], ["O", 0.5033, 0.4486, 0.8799], ["O", 0.4132, 0.6685, 0.2847], ["Zr", 0.351, 0.6781, 0.1202], ["Zr", 0.5725, 0.6411, 0.3705], ["Ta", 0.0755, 0.524, 0.1313], ["Zr", 0.7395, 0.677, 0.6548], ["O", 0.1044, 0.0218, 0.1795], ["O", 0.3831, 0.5083, 0.0835], ["O", 0.9062, 0.9971, 0.4863], ["O", 0.425, 0.2415, 0.5318], ["O", 0.2041, 0.4915, 0.6101], ["O", 0.7219, 0.6505, 0.2736], ["O", 0.8858, 0.5908, 0.7846], ["O", 0.1425, 0.8633, 0.7572], ["O", 0.5346, 0.2444, 0.7338], ["O", 0.0055, 0.0782, 0.7173], ["Zr", 0.5817, 0.4216, 0.7175], ["Ta", 0.5419, 0.0673, 0.0737], ["O", 0.6386, 0.4604, 0.0534], ["O", 0.3404, 0.929, 0.4886], ["Zr", 0.3943, 0.1417, 0.81], ["O", 0.8679, 0.5506, 0.4634], ["O", 0.6372, 0.8394, 0.64], ["O", 0.6643, 0.1061, 0.2058], ["O", 0.7335, 0.6751, 0.9778], ["O", 0.4783, 0.0403, 0.6743], ["O", 0.6085, 0.2356, 0.0272], ["O", 0.8437, 0.8023, 0.5923], ["O", 0.3899, 0.0602, 0.1285], ["O", 0.0839, 0.9413, 0.9645], ["O", 0.8525, 0.1792, 0.9858], ["O", 0.0954, 0.1606, 0.929], ["O", 0.2436, 0.785, 0.003], ["O", 0.6052, 0.9175, 0.107], ["O", 0.6402, 0.6217, 0.5281], ["O", 0.2512, 0.088, 0.7104], ["O", 0.2205, 0.6496, 0.7848], ["Ta", 0.5883, 0.5883, 0.9496], ["Ta", 0.1303, 0.7537, 0.8831], ["O", 0.158, 0.8447, 0.3713], ["O", 0.1351, 0.3839, 0.0662], ["O", 0.7371, 0.3877, 0.3537], ["O", 0.9097, 0.3289, 0.6302], ["Ta", 0.3176, 0.8038, 0.3784], ["O", 0.5834, 0.0039, 0.4931], ["Ta", 0.4755, 0.8912, 0.5867], ["Ta", 0.8017, 0.397, 0.5069], ["O", 0.0748, 0.6008, 0.969], ["Ta", 0.1365, 0.0252, 0.8072], ["O", 0.4862, 0.7021, 0.0014], ["O", 0.7392, 0.3461, 0.8312], ["O", 0.6234, 0.6077, 0.7854], ["O", 0.4502, 0.2874, 0.2142], ["Ta", 0.2648, 0.3408, 0.5829], ["O", 0.8774, 0.0801, 0.2528], ["O", 0.8674, 0.9207, 0.0831], ["O", 0.288, 0.023, 0.9153], ["Zr", 0.1746, 0.3125, 0.9066], ["O", 0.1283, 0.2651, 0.5639]]}, "structure_after_r2scan": {"lattice_angstrom": [[11.581, 0.298, 0.351], [0.298, 11.047, 0.137], [0.351, 0.137, 11.363]], "sites_fractional": [["O", 0.5132, 0.0671, 0.9405], ["O", 0.2885, 0.3005, 0.7509], ["O", 0.9427, 0.7771, 0.3103], ["Ta", 0.5843, 0.164, 0.5861], ["Ta", 0.8757, 0.6339, 0.3069], ["O", 0.4413, 0.5091, 0.6534], ["Zr", 0.9888, 0.1584, 0.5506], ["Ta", 0.8908, 0.6358, 0.9507], ["O", 0.5114, 0.4557, 0.3577], ["O", 0.6118, 0.218, 0.3964], ["Zr", 0.0256, 0.9663, 0.3457], ["O", 0.7336, 0.0919, 0.6229], ["O", 0.9629, 0.7721, 0.8864], ["Ta", 0.7565, 0.3138, 0.0032], ["O", 0.4999, 0.7896, 0.4373], ["O", 0.8586, 0.2408, 0.4337], ["O", 0.9865, 0.4933, 0.2821], ["O", 0.2997, 0.3486, 0.4044], ["O", 0.7473, 0.8947, 0.3823], ["O", 0.9107, 0.6218, 0.124], ["Ta", 0.3167, 0.6235, 0.6536], ["Zr", 0.9662, 0.0479, 0.0534], ["O", 0.7614, 0.4815, 0.6595], ["O", 0.2845, 0.6928, 0.5044], ["O", 0.8065, 0.3131, 0.1622], ["O", 0.344, 0.2698, 0.9587], ["O", 0.1788, 0.6101, 0.1844], ["O", 0.0848, 0.108, 0.4094], ["Ta", 0.762, 0.2258, 0.2976], ["O", 0.3115, 0.8446, 0.2098], ["Zr", 0.4599, 0.3601, 0.0383], ["O", 0.6576, 0.3291, 0.5731], ["Ta", 0.7584, 0.9368, 0.5384], ["O", 0.8715, 0.4515, 0.9549], ["Ta", 0.8869, 0.4203, 0.771], ["Zr", 0.7437, 0.9409, 0.2117], ["Zr", 0.2452, 0.9571, 0.0785], ["O", 0.0425, 0.3843, 0.8003], ["O", 0.4063, 0.7701, 0.6738], ["Ta", 0.4553, 0.3067, 0.3608], ["O", 0.5066, 0.4617, 0.8867], ["O", 0.4066, 0.6667, 0.2971], ["Zr", 0.3415, 0.6682, 0.1363], ["Zr", 0.5683, 0.6288, 0.3713], ["Ta", 0.0675, 0.5195, 0.1341], ["Zr", 0.7404, 0.6699, 0.6369], ["O", 0.0953, 0.0126, 0.1711], ["O", 0.3816, 0.4915, 0.1186], ["O", 0.9116, 0.9995, 0.4933], ["O", 0.4307, 0.2413, 0.5319], ["O", 0.2224, 0.4908, 0.6043], ["O", 0.7165, 0.6716, 0.2792], ["O", 0.8835, 0.5936, 0.7772], ["O", 0.1629, 0.8558, 0.7577], ["O", 0.5332, 0.2495, 0.7379], ["O", 0.0226, 0.0735, 0.7066], ["Zr", 0.5858, 0.4306, 0.7198], ["Ta", 0.5268, 0.0805, 0.0996], ["O", 0.6405, 0.4676, 0.0511], ["O", 0.3493, 0.9448, 0.4832], ["Zr", 0.3969, 0.1377, 0.8179], ["O", 0.8557, 0.5696, 0.4701], ["O", 0.6345, 0.8279, 0.62], ["O", 0.6703, 0.1131, 0.2056], ["O", 0.7346, 0.6859, 0.9737], ["O", 0.4893, 0.0365, 0.6847], ["O", 0.6129, 0.2398, 0.0237], ["O", 0.8462, 0.8025, 0.6016], ["O", 0.3716, 0.0559, 0.1372], ["O", 0.0868, 0.9339, 0.9567], ["O", 0.8589, 0.1781, 0.9814], ["O", 0.1017, 0.159, 0.9192], ["O", 0.2405, 0.7749, 0.0104], ["O", 0.5919, 0.925, 0.1369], ["O", 0.6341, 0.5925, 0.5246], ["O", 0.2675, 0.0843, 0.7058], ["O", 0.2289, 0.6364, 0.7996], ["Ta", 0.596, 0.5994, 0.9504], ["Ta", 0.1315, 0.7548, 0.8926], ["O", 0.1596, 0.8568, 0.3859], ["O", 0.1247, 0.3742, 0.0681], ["O", 0.7402, 0.4049, 0.3508], ["O", 0.9112, 0.3297, 0.619], ["Ta", 0.3184, 0.8121, 0.3849], ["O", 0.588, 0.0128, 0.4949], ["Ta", 0.4758, 0.8953, 0.5805], ["Ta", 0.7958, 0.4024, 0.5019], ["O", 0.0709, 0.5965, 0.9704], ["Ta", 0.1472, 0.0247, 0.7969], ["O", 0.4799, 0.6983, 0.0158], ["O", 0.7443, 0.3434, 0.83], ["O", 0.6294, 0.6161, 0.7827], ["O", 0.4658, 0.2498, 0.2022], ["Ta", 0.266, 0.3293, 0.5796], ["O", 0.876, 0.079, 0.2497], ["O", 0.8615, 0.9188, 0.0786], ["O", 0.2927, 0.0159, 0.913], ["Zr", 0.1692, 0.3171, 0.9009], ["O", 0.1321, 0.2587, 0.5713]]}, "run_times": ["r²SCAN and HSE06 on the channel's crystal in our DFT code (4 atoms): 11 s on 16 vCPUs (Intel Xeon).", "melt, quench and vibrations of the glass with PET-MAD, 6 runs (99 atoms): 1,758 to 2,033 s each on 4 vCPUs (AMD EPYC).", "r²SCAN relaxation of the glass in our DFT code, 6 runs (99 atoms): 160 to 727 s each on 16 vCPUs (AMD EPYC, Intel Xeon).", "levels of the glass in our DFT code, once with HSE06 and twice with dielectric-dependent PBE0, 6 runs (99 atoms): 276 to 419 s each on 16 vCPUs (AMD EPYC, Intel Xeon).", "melt and quench of the insulator on the channel with PET-MAD, 10 runs (276 atoms): 641 to 2,430 s each on 16 vCPUs (AMD EPYC, Intel Xeon).", "r²SCAN relaxation of the stack in our DFT code, 10 runs (366 atoms): 401 to 591 s each on 16 vCPUs (AMD EPYC, Intel Xeon)."]}